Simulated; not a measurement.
{"formula": "Na3CeSn2Se6", "space_group": "C2/m", "property": "magnetic ground state among collinear orders", "method": {"name": "r²SCAN+rVV10", "program": "dft", "known_error": "On compounds of Ce, Yb and the actinides in our tests, it told rightly whether a magnet has a net moment or is an antiferromagnet in 29 of 41, and gave moments to 30 of 43 that have no magnetic order. Its competing phases and elements may have used any of our builds. Put on one zero, their energies agreed within 0.13 meV per atom in nine of ten, but about one magnetic run in fifty ended in another state."}, "notes": ["The moments are spins alone, and a site's is that within a sphere whose radius is about 0.4 of its atom's shortest bond.", "The values with spin–orbit coupling rest on a further run, with no atom moved and the spins started along c. All the others leave it out.", "r²SCAN leaves the 4f electron of trivalent Ce at the Fermi level, which can make an insulator a metal. A partly filled 4f shell has several states in r²SCAN, and a calculation can end in one that is up to 0.1 eV per atom above the lowest.", "The moment on Ce is the spin alone, without the orbital moment, which opposes the spin and is usually larger."], "caution": "Some of these results are doubtful; see the notes after them.", "structure": {"cell": {"a": 7.222, "b": 12.494, "c": 7.251, "beta": 109.33}, "sites": [["Na", "2a", 0, 0, 0], ["Na", "4g", 0, 0.3288, 0], ["Ce", "2d", 0, 0.5, 0.5], ["Sn", "4h", 0, 0.1658, 0.5], ["Se", "4i", 0.248, 0, 0.7354], ["Se", "8j", 0.2431, 0.3346, 0.7338]], "relaxed_in": "r²SCAN+rVV10", "starting_structure": "a calculated one from the Alexandria database"}, "values": {"magnetic_order": "antiferromagnetic", "kind_of_order_is_decided_in_this_method": true, "net_moment_μB_per_formula_unit": 0.0, "site_moments_μB": {"Ce": [0.38, -0.38], "Sn": [0.03, -0.03]}, "with_spin_orbit": {"sizes_of_spin_moments_μB": {"Ce": 0.27}}, "without_it_on_the_same_k_points": {"sizes_of_spin_moments_μB": {"Ce": 0.35}}}, "ground_state": {"method": "r²SCAN+rVV10", "program": "dft", "energy_above_hull_meV_per_atom": 41}, "notes_on_the_results": {"notes": ["Spins are parallel out to 7.22 Å, and opposed in all of the Ce–Ce pairs at 7.25 Å and in all at 8.37 Å. The spins form alternating (001) layers, 6.8 Å apart. Only some starts reach its moments, and DFT often gives such a metal moments that the real one lacks, so this one's may not be real.", "This is the lowest state found from eight collinear starts. With the two compared states relaxed and with the full k-points, this state lies 6.2 meV per Ce below the state without moments."]}}